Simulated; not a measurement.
{"formula": "Ti2CrCu", "space_group": "P4/mmm", "property": "plasma frequency and Fermi velocity", "method": {"name": "r²SCAN", "program": "The DFT code and BoltzTraP2 26.3.1", "known_error": "In our tests on 28 metals, its plasma frequencies missed the measured ones by 13% in the median and were mostly too high, most of all in the magnets Fe and FeSn, at 1.7 and 2.6 times the measured."}, "notes": ["BoltzTraP2 interpolated the bands from 312 irreducible k-points. The sums over the Fermi surface are at 300 K, without spin–orbit coupling. The plasma frequency is Drude's, unscreened. All electrons are taken to have one mean free path λ, which isn't calculated. Correlations that make electrons heavier are left out.", "These are the figures of the magnetic order that is given, and can change much with that order.", "The remaining notes are on the crystal's structure and ground state.", "r²SCAN puts the magnetic metals Cr, Fe and Co too low in energy beside many of their compounds, so one that has been made can seem unstable, most of all where that element is among its competing phases.", "r²SCAN can give a metal moments that are too large, or that the real one lacks, and can choose the wrong order."], "values": {"plasma_frequency_eV": 4.37, "rms_fermi_velocity_1e5_m_per_s": 3.43, "resistivity_times_mean_free_path_1e-16_ohm_m2": 9.65, "spin_polarisation_of_current_percent": 17}, "structure": {"cell": {"a": 3.037, "c": 6.281}, "sites": [["Ti", "2g", 0, 0, 0.247], ["Cr", "1c", 0.5, 0.5, 0], ["Cu", "1d", 0.5, 0.5, 0.5]], "relaxed_in": "r²SCAN", "starting_structure": "a calculated one from the Alexandria database"}, "ground_state": {"method": "r²SCAN", "program": "dft", "energy_above_hull_meV_per_atom": 73, "magnetic_order": "ferromagnetic"}, "notes_on_the_results": {"notes": ["The resistivity times λ is 9.18 × 10⁻¹⁶ Ω m² in the ab plane and 10.7 along c, with a harmonic mean of 9.65.", "The mean plasma frequency is 3.35 eV for the majority spin and 2.81 eV for the minority spin, which add in squares. In these sums the two spins have 0.34 and 0.56 states per eV and atom, with root-mean-square velocities of 4.30 and 2.79 × 10⁵ m/s. With one relaxation time, the current's spin polarisation is 17%, in favour of the majority spin."]}, "run_times": {"this_property": ["r²SCAN single point with band energies, 3 runs (4 atoms, 3,584 k-points, spin-polarised): from 9 s (bands at 126 k-points) to 12 s (bands at 312 k-points) on 16 vCPUs (AMD EPYC), summing to 32 s.", "BoltzTraP2, band interpolation and Boltzmann transport, 2 runs (4 atoms, 8 bands): 10 s (126 irreducible k-points) and 12 s (312 irreducible k-points) on 4 vCPUs (AMD EPYC).", "Together these used 10 vCPU-minutes."]}}